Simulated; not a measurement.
{"formula": "ZnSe", "space_group": "P6_3mc", "property": "infrared spectrum", "method": {"name": "r²SCAN, from the harmonic vibrations at Γ and the Born charges", "program": "dft", "known_error": "In our tests of r²SCAN on 200 measured infrared and Raman lines of 41 crystals, half of the frequencies were within 1.6% and nine in ten within 7%, soft ones worst, but no intensity was compared with a measurement."}, "notes": ["By symmetry, the optical modes are 2E2, seen in Raman spectra alone; A1 + E1, seen in both Raman and infrared spectra; and 2B1, seen in neither.", "The lines are at their harmonic, transverse frequencies. Stability away from Γ wasn't calculated. Intensities are areas, averaged over directions and for a mole of the formula as it's written. A relative one has the largest as 100, and is null where symmetry forbids the line. Brackets give the direction of the field that is absorbed. Only the main shares of the kinetic energy are given. A line with no motion named may still stretch bonds.", "The remaining notes are on the crystal's structure and ground state.", "The gap in r²SCAN is typically 20 to 30% too narrow, by our tests."], "values": {"infrared_active_lines": 2, "strongest_line_cm-1": 206, "its_intensity_km_per_mol": 216, "total_intensity_km_per_mol": 336, "highest_polar_longitudinal_frequency_cm-1": 249, "lines": [{"frequency_cm-1": 55, "symmetry": "E2", "relative_intensity": null, "raman_active": true, "kinetic_energy": "Zn 52%, Se 48%"}, {"frequency_cm-1": 173, "symmetry": "B1", "relative_intensity": null, "raman_active": false, "kinetic_energy": "Zn 66%, Se 34%"}, {"frequency_cm-1": 202, "symmetry": "E2", "relative_intensity": null, "raman_active": true, "kinetic_energy": "Se 52%, Zn 48%", "motion": "stretches Zn–Se"}, {"frequency_cm-1": 203, "symmetry": "A1 (∥ c)", "relative_intensity": 56, "raman_active": true, "kinetic_energy": "Zn 55%, Se 45%", "motion": "stretches Zn–Se"}, {"frequency_cm-1": 206, "symmetry": "E1 (⊥ c)", "relative_intensity": 100, "raman_active": true, "kinetic_energy": "Zn 55%, Se 45%", "motion": "stretches Zn–Se"}, {"frequency_cm-1": 214, "symmetry": "B1", "relative_intensity": null, "raman_active": false, "kinetic_energy": "Se 66%, Zn 34%"}]}, "measured": ["Measured: zone-centre LO phonon 31.8 meV, or 256 cm⁻¹ (wurtzite, 4 K).", "Measured: zone-centre LO phonon 31.8 meV (wurtzite, 4 K)."], "structure": {"cell": {"a": 4, "c": 6.57}, "sites": [["Zn", "2b", "1/3", "2/3", 0], ["Se", "2b", "1/3", "2/3", 0.374]], "relaxed_in": "r²SCAN", "starting_structure": "a measured one from the Crystallography Open Database"}, "ground_state": {"method": "r²SCAN", "program": "dft", "energy_above_hull_meV_per_atom": 0, "magnetic_order": "none"}, "notes_on_the_results": {"notes": ["The Born charges, as means over directions and each element's atoms, are 2.03 for Zn and −2.03 for Se."]}, "run_times": {"this_property": ["r²SCAN DFPT Γ-point phonons, permittivity and Born charges with their ground state (4 atoms, 196 k-points, 600-point k-mesh for the field's response in a reduced basis): 88 s on 4 vCPUs (AMD EPYC)."]}}